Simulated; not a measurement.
{"formula": "Rb4CdCl6", "space_group": "R-3c", "property": "Bader charges", "method": {"name": "r²SCAN+rVV10, with Bader's analysis of the density", "program": "our DFT code", "known_error": "In our tests on over 100 crystals, our DFT code's and VASP's mean charges of an element differed by 0.01 e in the median, and by about 0.3 e at most, in perchlorates, where our DFT code's match a calculation with all the electrons."}, "notes": ["A Bader charge is not an oxidation state: in a salt it's usually smaller, and in an alloy it also counts how the atoms share the space.", "Our own script averages the atoms' charges, and gives any maximum of the density on a bond between two like atoms of a non-metal or metalloid to those atoms.", "The remaining notes are on the crystal's structure and ground state.", "The gap of a halide in r²SCAN+rVV10 is typically 25 to 35% too narrow, by our tests."], "structure": {"cell": {"a": 12.319, "c": 15.5}, "sites": [["Rb", "6a", 0, 0, 0.25], ["Rb", "18e", 0.374, 0, 0.25], ["Cd", "6b", 0, 0, 0], ["Cl", "36f", 0.0281, 0.1884, 0.401]], "relaxed_in": "r²SCAN+rVV10", "starting_structure": "a measured one from the Crystallography Open Database"}, "values": {"mean_charges_e": {"Rb": 0.86, "Cd": 1.19, "Cl": -0.77}, "mean_basin_volumes_Å3": {"Rb": 27.5, "Cd": 15.8, "Cl": 33.7}}, "ground_state": {"method": "r²SCAN+rVV10", "program": "our DFT code", "energy_above_hull_meV_per_atom": 0, "magnetic_order": "none"}, "notes_on_the_results": {"notes": ["The basins leave out 3% of the cell, where the density is under 0.001 electrons per bohr³."]}, "run_times": {"this_property": ["Our DFT code, r²SCAN+rVV10 single point with Bader charges (22 atoms, 54 k-points): 13 s on 16 vCPUs (AMD EPYC)."]}}